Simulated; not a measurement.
{"formula": "Cs3Cr2O8H", "space_group": "C2/m", "property": "band gap", "method": {"name": "HSE06, without phonons or spin–orbit coupling, but for the values that name the coupling", "program": "dft", "known_error": "We have no test on chromates, and in our tests on 35 oxides of other early transition metals with wide gaps, HSE06 lay 1.0 eV above the measured edge of absorption on average."}, "notes": ["The chromate ion also absorbs light below this gap, by an excitation within the ion, so the gap is no edge of absorption.", "Coordinates of k are in the reciprocal axes of the conventional cell."], "values": {"band_gap_eV": 4.37, "gap_type": "indirect", "valence_top_at": "zone-boundary point k = (0.5, 0.5, 0)", "conduction_bottom_at": "zone-boundary point k = (1, 0, −0.5)", "least_direct_gap_eV": 4.42, "least_direct_gap_at": "zone-boundary point k = (1, 0, −0.5)", "band_gap_with_spin_orbit_eV": 4.37}, "structure": {"cell": {"a": 10.863, "b": 6.208, "c": 8.541, "beta": 112.55}, "sites": [["Cs", "2a", 0, 0, 0], ["Cs", "4i", 0.2009, 0, 0.617], ["Cr", "4i", 0.4273, 0, 0.2326], ["O", "4i", 0.2893, 0, 0.2639], ["O", "4i", 0.3959, 0, 0.0203], ["O", "8j", 0.0142, 0.2855, 0.3136], ["H", "2b", 0, 0.5, 0]], "relaxed_in": "r²SCAN", "starting_structure": "a calculated one, made by putting other elements into a structure from the Materials Project or the Crystallography Open Database and relaxing it with the learned potential PET-OMat"}, "ground_state": {"method": "r²SCAN", "program": "dft", "energy_above_hull_meV_per_atom": 3, "band_gap_eV": 3.22, "magnetic_order": "none"}, "notes_on_the_results": {"notes": ["Spin–orbit coupling doesn't change the gap in r²SCAN on this structure, and so is taken not to change HSE06's."]}, "run_times": {"this_property": ["HSE06 single point with band energies (14 atoms, 18 k-points, bands at 5 k-points): 14 s on 16 vCPUs (Intel Xeon).", "r²SCAN+SOC single point with band energies (14 atoms, 45 k-points, with a search for the band edges over many further k-points): 32 s on 16 vCPUs (Intel Xeon).", "Together these used 12 vCPU-minutes.", "Of these, the runs added for a study of the band edges with spin–orbit coupling (methods run: r²SCAN+SOC) used 8.5 vCPU-minutes.", "A calculation may also rest on runs that weren't added for it."]}}